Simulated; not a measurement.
{"formula": "Al2SbP", "space_group": "I-42d", "property": "Seebeck coefficient against doping and temperature", "of": {"carriers": "electrons"}, "method": {"name": "Boltzmann equation at a constant relaxation time, on r²SCAN's bands with spin–orbit coupling and without rVV10", "program": "The DFT code and BoltzTraP2 26.3.1"}, "notes": ["BoltzTraP2 interpolated the bands from 221 k-points that symmetry leaves distinct, and misses further points near the edges by about 1 meV.", "Each mass is that of one parabolic band with as many electrons and the same conductivity or Seebeck coefficient.", "The values without an axis are for grains of all orientations side by side.", "While one sign of carrier conducts, the coefficient depends on how the relaxation time changes with energy, and not on its length. The second set of values has scattering in proportion to the density of states, which in doped crystals missed measurements by more, nearly always falling short, and sometimes had the wrong sign.", "The highest power factor is sought among the dopings of 10¹⁷ to 10²¹ per cm³ that give the coefficient the carriers' own sign, and leave the Fermi level within 0.5 eV of the gap.", "Doping only moves the Fermi level in the static crystal's bands, which is crude at 10²¹ per cm³. Phonon drag and polarons are left out, and whether the crystal can be so doped or so heated isn't calculated.", "The remaining notes are on the crystal's structure and ground state.", "The gap in r²SCAN+rVV10 is typically 20 to 30% too narrow, by our tests."], "caution": "Some of these results are doubtful; see the notes after them.", "structure": {"cell": {"a": 5.814, "c": 11.541}, "sites": [["Al", "8d", 0.2879, 0.25, 0.125], ["Sb", "4a", 0, 0, 0], ["P", "4b", 0, 0, 0.5]], "relaxed_in": "r²SCAN+rVV10", "starting_structure": "a calculated one from the Alexandria database"}, "values": {"net_doping_per_cm3": [1e+18, 1e+19, 1e+20, 1e+21], "seebeck_coefficient_microvolt_per_K": {"300 K": [-458, -267, -108, -30], "600 K": [-561, -364, -181, -60], "900 K": [-620, -423, -234, -90]}, "seebeck_coefficient_with_scattering_by_density_of_states_microvolt_per_K": {"300 K": [-370, -190, -66, -17], "600 K": [-487, -293, -123, -33], "900 K": [-549, -353, -170, -49]}, "seebeck_coefficient_by_axis_microvolt_per_K": {"a": {"300 K": [-450, -260, -106, -31], "600 K": [-558, -362, -182, -62], "900 K": [-621, -424, -235, -91]}, "c": {"300 K": [-490, -293, -113, -27], "600 K": [-569, -371, -180, -56], "900 K": [-618, -421, -228, -86]}}, "conductivity_over_relaxation_time_1e18_per_ohm_m_s": {"300 K": [0.078, 0.77, 7.2, 54], "600 K": [0.071, 0.71, 6.8, 54], "900 K": [0.066, 0.66, 6.4, 53]}, "conductivity_over_relaxation_time_by_axis_1e18_per_ohm_m_s": {"a": {"300 K": [0.094, 0.92, 8.2, 64], "600 K": [0.083, 0.82, 7.8, 64], "900 K": [0.076, 0.76, 7.4, 63]}, "c": {"300 K": [0.045, 0.47, 5.3, 34], "600 K": [0.049, 0.49, 4.9, 34], "900 K": [0.046, 0.46, 4.4, 34]}}, "undoped_seebeck_coefficient_microvolt_per_K": {"900 K": -277}, "undoped_seebeck_coefficient_with_scattering_by_density_of_states_microvolt_per_K": {"900 K": -479}, "undoped_seebeck_coefficient_by_axis_microvolt_per_K": {"a": {"900 K": -374}, "c": {"900 K": -32}}, "undoped_conductivity_over_relaxation_time_1e18_per_ohm_m_s": {"900 K": 0.0013}, "undoped_conductivity_over_relaxation_time_by_axis_1e18_per_ohm_m_s": {"a": {"900 K": 0.0014}, "c": {"900 K": 0.0011}}, "undoped_carriers_of_each_sign_per_cm3": {"900 K": 1.3e+16}, "fermi_level_above_the_conduction_band_bottom_eV": {"300 K": [-0.06, 0.0, 0.1, 0.37], "600 K": [-0.2, -0.07, 0.07, 0.36], "900 K": [-0.35, -0.17, 0.03, 0.35]}, "conductivity_mass_in_electron_masses": {"300 K": [0.36, 0.37, 0.39, 0.52], "600 K": [0.4, 0.4, 0.41, 0.52], "900 K": [0.43, 0.43, 0.44, 0.53]}, "seebeck_mass_in_electron_masses": {"300 K": [0.76, 0.78, 0.85, 1.0], "600 K": [0.84, 0.85, 0.88, 1.0], "900 K": [0.89, 0.9, 0.92, 1.1]}, "highest_power_factor_over_relaxation_time_1e10_W_per_m_K2_s": {"300 K": 8.5, "600 K": 24, "900 K": 44}, "doping_at_that_power_factor_per_cm3": {"300 K": 7e+19, "600 K": 2e+20, "900 K": 5e+20}, "seebeck_coefficient_at_that_power_factor_microvolt_per_K": {"300 K": -127, "600 K": -130, "900 K": -126}, "gap_of_these_bands_eV": 1.42}, "ground_state": {"method": "r²SCAN+rVV10", "program": "dft", "energy_above_hull_meV_per_atom": 36, "magnetic_order": "none"}, "notes_on_the_results": {"notes": ["The bands have a gap of 1.42 eV, against a gap of 1.50 eV without spin–orbit coupling.", "Within 0.3 eV of their bottom, the conduction bands have minima at Γ (one valley) and at the zone-boundary point k = (0, 0, 1) (one valley, shared by 2 bands, 0.03 eV higher). Here k is in the reciprocal axes of the conventional cell. Valleys with a barrier of under 15 meV between them count as one.", "The undoped values hang on the gap, and the coefficient above all on the assumption that electrons and holes have the same relaxation time. At 900 K they hold only for a perfect crystal, since a real one's defects can outnumber so few carriers. At 300 and 600 K the gap is too wide for the sums to give them."], "on_the_method": {"known_error": "In our only tests with gaps over 1 eV in r²SCAN, on three oxides and TiCoSb, whose gaps reach 2.2 eV, it fell short of all 14 measured coefficients, typically by a third."}}, "run_times": {"this_property": ["r²SCAN single point, 2 runs (8 atoms): 5 s (75 k-points) and 5 s (200 k-points) on 4 vCPUs.", "r²SCAN single point with band energies, 3 runs (8 atoms, 75 k-points): from 6 s (bands at 49 k-points) to 12 s (bands at 6 k-points) on 4 vCPUs, summing to 25 s.", "r²SCAN+SOC single point with band energies, 3 runs (8 atoms, 75 k-points): from 9 s (bands at 27 k-points) to 20 s (bands at 117 k-points) on 16 vCPUs (AMD EPYC), summing to 49 s.", "r²SCAN+SOC single point with band energies (8 atoms, 75 k-points, bands at 6 k-points): 13 s on 4 vCPUs (AMD EPYC).", "BoltzTraP2, band interpolation and Boltzmann transport (8 atoms, 20 bands, 221 irreducible k-points): 16 s on 4 vCPUs (AMD EPYC).", "BoltzTraP2, band interpolation and search for valleys (8 atoms, 20 bands, 221 irreducible k-points): 12 s on 4 vCPUs (AMD EPYC).", "Together these used 18 vCPU-minutes."]}}